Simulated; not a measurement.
{"material": "amorphous SiO₂/largely crystalline HfO₂ with an oxide layer of 50% Lu and 50% Yb", "family": "dipole layers between amorphous silica and largely crystalline hafnia", "design": {"dopant": "Lu", "codopant": "Yb", "share": 50}, "added_cations_1e14_per_cm2": {"Lu": 3.63, "Yb": 3.63}, "method": "Learned potentials made this structure. NEP89 quenched the two films, and PET-MAD relaxed them, and then, with every mass set to 25 u, melted the middle of the stack at 5000 K, held it at 3200 K for 4.5 ps, cooled it to 1400 K in 9 ps and then to 100 K, and relaxed it. r²SCAN in VASP at 420 eV (PAW, Γ point, dipole correction) then relaxed it for up to 12 steps, towards 0.12 eV/Å. Atoms tagged 0 stayed where the potentials put them, and those tagged 2 moved as one body. A threshold shift is the vacuum step of a blank, which is the same stack with a layer of HfO₂, less this stack's. The learned potential is poor for open 4f shells, so it melted Lu in place of Yb, and only the DFT relaxation tells the two apart. There Yb is trivalent, with its 4f electrons held in the core, so their levels are left out of the gap. Our DFT code has no PAW file of Eu, Gd or Yb with 4f in the core, so VASP calculated these cells. The undoped ones are our DFT code's.", "check_against_measurements": "This method missed its check: for six elements, differences between mean shifts were 0.32 V off, where 0.25 was allowed and predicting no change gives 0.44. That supports a large change's direction, and not its size. The other quantities are unchecked. No measured shift was compared for Lu. No measured shift was compared for Yb.", "limits": "There is no silicon channel, gate metal or fixed charge, and the layer was put at the interface by hand. The potentials have no explicit long-range electrostatics. PET-MAD's energies favour large dipoles more than r²SCAN's do, so it probably exaggerates differences between layers. The slab's free faces can set its gap. The melt's height is fixed by an assumed volume for each oxide, which the added thickness mostly repeats.", "note": "This is one small glass. Its step scatters from glass to glass by 0.6 to 1.2 V, depending on the layer, so only the mean of many is a prediction. A state's shares are of its weight inside VASP's PAW spheres, and another division would give other shares.", "zero_of_the_shifts": "The blank only adds HfO₂ to HfO₂, which should shift nothing, yet its vacuum step lies 0.26 ± 0.05 V from that of the stack with no layer, for an unknown cause. So the zero of these shifts is unsure by about that much, and those from the blank were mostly more negative than the measured ones.", "threshold_shift_of_all_cells_V": {"mean": -0.288, "standard_error": 0.083, "cells": 128, "mean_from_the_stack_with_no_layer": -0.023}, "r2SCAN": {"vacuum_step_hafnia_less_silica_eV": -0.673, "slab_gap_eV": 3.928, "highest_filled_state_shares": {"O": 0.9, "Si": 0.0, "Hf": 0.04, "Yb": 0.03, "Lu": 0.03}, "lowest_empty_state_shares": {"O": 0.15, "Si": 0.0, "Hf": 0.85, "Yb": 0.0, "Lu": 0.0}, "threshold_shift_V": -0.827, "largest_force_left_eV_per_angstrom": 4.152, "dopants": {"Lu": {"effective_coordination_number": 4.52, "oxygen_bond_angstrom": 2.132, "share_of_its_oxygens_on_Si": 0.33, "share_of_its_oxygens_on_Hf": 0.56}, "Yb": {"effective_coordination_number": 5.54, "oxygen_bond_angstrom": 2.223, "share_of_its_oxygens_on_Si": 0.23, "share_of_its_oxygens_on_Hf": 0.86}}, "Si_O_Si_bridges": 43, "oxygens_on_one_Si": 10, "O_O_bonds": 0}, "structure_from_the_learned_potentials": {"cell_angstrom": [10.5, 10.5, 29.0], "elements": "O Si O O O O Si O O O Si O O O Si O O Si O Si O Si O O O Si O Si Si O Si Si O O O O Si O O O O O Si O O O O O Si Si Si Si O O O O O O O O Si O O Si Si Si O O Si O Si O O Hf O Hf Hf Hf Hf O Hf O Hf Hf O O Hf O Hf O Hf O Hf O O Hf O O O Hf O Hf O O O O O O O O O O Hf O O O O O O O O O O O Hf Hf Hf O Hf O O Hf O O O O Hf O Hf O Hf O O O O Yb Lu Lu O Yb Lu Lu O O O O O O O O Yb O O Yb", "tags": "01010000100110100100010101110100001000111101111011010101101111101001001111221122122112121211222211111221222112212122211112221221111212111222212111111111111111111111", "positions_angstrom": [[2.121, 7.28, 5.217], [6.01, 8.369, 9.929], [10.264, 1.556, 7.952], [6.323, 3.808, 13.129], [2.691, 8.242, 7.706], [8.355, 8.876, 6.771], [4.831, 10.38, 6.1], [0.05, 10.174, 5.991], [4.164, 0.102, 12.225], [6.27, 8.581, 8.339], [0.687, 0.964, 6.728], [3.221, 7.402, 17.502], [1.563, 2.6, 9.818], [10.127, 7.461, 5.588], [1.376, 7.845, 11.348], [0.096, 8.623, 8.004], [5.405, 4.219, 6.367], [5.875, 5.523, 10.099], [1.073, 3.748, 7.557], [0.381, 2.865, 8.711], [3.674, 9.359, 5.522], [9.555, 3.966, 11.168], [3.021, 3.514, 5.694], [6.428, 9.65, 10.858], [0.8, 4.905, 5.233], [6.857, 3.158, 11.77], [8.06, 7.367, 13.226], [2.792, 0.195, 11.333], [0.868, 6.426, 5.8], [6.719, 6.927, 10.283], [1.425, 3.586, 5.981], [3.498, 0.993, 8.323], [4.831, 1.484, 5.626], [4.603, 10.494, 7.693], [4.466, 8.133, 10.501], [6.742, 6.724, 6.61], [9.913, 8.779, 6.541], [4.023, 2.496, 7.925], [3.335, 0.636, 9.881], [3.086, 3.54, 11.976], [9.628, 7.478, 15.85], [9.145, 5.488, 11.53], [6.857, 8.356, 6.853], [6.608, 4.149, 10.472], [10.222, 5.923, 13.877], [9.744, 3.681, 9.561], [4.63, 5.634, 11.172], [1.055, 6.288, 7.419], [0.383, 6.579, 15.203], [9.369, 6.649, 12.675], [1.317, 7.613, 8.309], [9.494, 9.101, 16.073], [0.813, 2.128, 5.578], [5.802, 6.941, 15.84], [2.126, 0.716, 7.471], [1.876, 9.386, 11.319], [1.792, 1.288, 12.061], [6.137, 9.443, 5.857], [8.462, 2.933, 11.783], [1.356, 7.253, 9.85], [4.148, 7.106, 11.743], [0.432, 3.585, 11.922], [0.538, 5.407, 16.322], [5.452, 5.758, 6.98], [5.826, 0.217, 11.949], [3.242, 7.932, 6.189], [4.287, 6.706, 6.373], [2.565, 7.012, 12.074], [4.372, 2.923, 6.382], [5.309, 5.519, 8.587], [1.78, 2.858, 11.431], [10.442, 7.728, 12.027], [4.328, 9.807, 20.119], [9.569, 2.915, 19.706], [2.571, 3.282, 21.762], [4.321, 4.696, 22.248], [3.656, 7.308, 15.579], [0.556, 5.588, 18.406], [4.321, 9.943, 22.261], [6.075, 5.808, 21.968], [5.986, 8.408, 19.649], [9.57, 3.278, 21.766], [0.821, 4.694, 22.248], [2.674, 8.463, 19.519], [6.455, 1.52, 18.891], [2.571, 0.556, 21.965], [9.749, 8.434, 19.566], [4.32, 8.57, 23.733], [0.904, 0.636, 18.2], [7.817, 3.321, 23.721], [4.401, 0.627, 18.433], [5.572, 4.014, 17.781], [9.572, 2.027, 23.35], [2.57, 8.53, 21.778], [4.317, 3.324, 23.719], [0.822, 9.942, 22.261], [7.948, 1.923, 16.246], [9.829, 3.964, 18.07], [2.45, 4.63, 18.08], [4.56, 0.601, 14.812], [0.95, 1.962, 19.716], [7.823, 4.694, 22.251], [0.82, 6.128, 23.779], [7.91, 9.237, 19.967], [4.322, 0.885, 23.778], [6.068, 3.284, 21.764], [6.068, 8.531, 21.778], [4.233, 7.287, 19.918], [7.819, 3.996, 20.085], [0.822, 0.884, 23.78], [0.824, 3.322, 23.719], [10.05, 9.437, 17.632], [2.571, 7.275, 23.357], [4.302, 4.522, 20.118], [7.826, 6.128, 23.782], [9.571, 0.551, 21.97], [6.073, 0.556, 21.968], [0.758, 4.459, 20.131], [4.237, 2.017, 19.89], [10.132, 9.914, 14.888], [2.691, 0.895, 15.112], [9.572, 5.806, 21.964], [9.569, 8.528, 21.777], [4.321, 6.129, 23.777], [5.956, 3.273, 19.645], [7.82, 9.942, 22.263], [6.071, 2.032, 23.349], [9.132, 1.189, 18.77], [2.596, 3.21, 19.578], [0.904, 3.154, 14.759], [1.698, 7.459, 15.004], [2.572, 2.033, 23.347], [6.434, 6.753, 18.651], [2.57, 5.808, 21.963], [0.797, 9.724, 20.04], [5.409, 1.08, 16.547], [7.554, 0.491, 17.586], [7.821, 0.883, 23.783], [9.573, 7.274, 23.357], [0.821, 8.569, 23.733], [6.073, 7.277, 23.359], [1.074, 7.222, 19.515], [7.816, 8.568, 23.735], [5.905, 9.649, 18.102], [2.775, 2.003, 17.83], [2.609, 3.355, 15.998], [7.66, 6.54, 16.928], [4.326, 4.488, 13.344], [4.47, 2.815, 14.769], [9.653, 3.424, 16.039], [0.817, 1.076, 14.434], [6.317, 3.275, 15.938], [0.308, 1.522, 16.573], [6.168, 1.708, 11.452], [6.262, 10.441, 13.486], [3.55, 5.273, 15.216], [4.454, 9.134, 15.076], [2.641, 9.989, 18.149], [7.902, 4.7, 15.974], [7.861, 9.251, 16.227], [4.445, 5.837, 18.365], [4.868, 7.199, 13.176], [9.306, 6.779, 18.501], [6.465, 8.278, 14.293]]}, "structure_after_r2SCAN": {"cell_angstrom": [10.5, 10.5, 29.0], "elements": "O Si O O O O Si O O O Si O O O Si O O Si O Si O Si O O O Si O Si Si O Si Si O O O O Si O O O O O Si O O O O O Si Si Si Si O O O O O O O O Si O O Si Si Si O O Si O Si O O Hf O Hf Hf Hf Hf O Hf O Hf Hf O O Hf O Hf O Hf O Hf O O Hf O O O Hf O Hf O O O O O O O O O O Hf O O O O O O O O O O O Hf Hf Hf O Hf O O Hf O O O O Hf O Hf O Hf O O O O Yb Lu Lu O Yb Lu Lu O O O O O O O O Yb O O Yb", "tags": "01010000100110100100010101110100001000111101111011010101101111101001001111221122122112121211222211111221222112212122211112221221111212111222212111111111111111111111", "positions_angstrom": [[2.121, 7.28, 5.217], [6.073, 8.244, 9.908], [10.264, 1.556, 7.952], [6.57, 3.606, 13.071], [2.691, 8.242, 7.706], [8.355, 8.876, 6.771], [4.831, 10.38, 6.1], [0.05, 10.174, 5.991], [4.35, 0.142, 12.178], [6.27, 8.581, 8.339], [0.687, 0.964, 6.728], [3.385, 6.996, 17.24], [1.622, 2.594, 9.732], [10.127, 7.461, 5.588], [1.48, 7.83, 11.35], [0.096, 8.623, 8.004], [5.405, 4.219, 6.367], [5.946, 5.409, 10.072], [1.073, 3.748, 7.557], [0.381, 2.865, 8.711], [3.674, 9.359, 5.522], [9.746, 4.08, 11.072], [3.021, 3.514, 5.694], [6.57, 9.471, 10.846], [0.8, 4.905, 5.233], [7.091, 3.042, 11.671], [8.197, 7.212, 13.153], [2.936, 0.176, 11.323], [0.868, 6.426, 5.8], [6.804, 6.806, 10.215], [1.425, 3.586, 5.981], [3.498, 0.993, 8.323], [4.831, 1.484, 5.626], [4.603, 10.494, 7.693], [4.537, 8.011, 10.477], [6.742, 6.724, 6.61], [9.913, 8.779, 6.541], [4.023, 2.496, 7.925], [3.454, 0.627, 9.88], [3.315, 3.33, 11.886], [9.908, 7.16, 15.502], [9.257, 5.602, 11.273], [6.857, 8.356, 6.853], [6.681, 4.019, 10.397], [10.504, 5.727, 13.532], [9.76, 3.732, 9.473], [4.746, 5.515, 11.188], [1.055, 6.288, 7.419], [0.692, 6.303, 14.873], [9.532, 6.622, 12.539], [1.317, 7.613, 8.309], [9.8, 8.777, 15.698], [0.813, 2.128, 5.578], [6.049, 6.616, 15.64], [2.126, 0.716, 7.471], [2.09, 9.331, 11.362], [1.807, 1.258, 11.883], [6.137, 9.443, 5.857], [8.719, 3.023, 11.741], [1.367, 7.282, 9.845], [4.201, 6.983, 11.714], [0.682, 3.809, 11.751], [0.853, 5.119, 15.959], [5.452, 5.758, 6.98], [6.034, 0.098, 11.885], [3.242, 7.932, 6.189], [4.287, 6.706, 6.373], [2.62, 6.871, 11.986], [4.372, 2.923, 6.382], [5.309, 5.519, 8.587], [1.919, 2.861, 11.328], [10.533, 7.838, 12.018], [4.639, 9.431, 19.67], [9.87, 2.577, 19.256], [2.905, 2.912, 21.282], [4.656, 4.326, 21.768], [3.858, 6.964, 15.33], [0.893, 5.252, 18.022], [4.655, 9.573, 21.782], [6.41, 5.438, 21.488], [6.286, 8.046, 19.215], [9.904, 2.908, 21.286], [1.155, 4.324, 21.768], [3.002, 8.07, 19.074], [6.76, 1.154, 18.547], [2.905, 0.186, 21.486], [10.087, 8.071, 19.146], [4.654, 8.2, 23.254], [1.242, 0.375, 17.818], [8.152, 2.951, 23.241], [4.695, 0.284, 18.046], [5.91, 3.693, 17.353], [9.906, 1.658, 22.87], [2.905, 8.16, 21.298], [4.652, 2.954, 23.239], [1.156, 9.572, 21.782], [8.235, 1.567, 15.861], [10.146, 3.664, 17.655], [2.748, 4.272, 17.673], [4.699, 0.331, 14.605], [1.239, 1.611, 19.221], [8.157, 4.324, 21.772], [1.155, 5.758, 23.299], [8.234, 8.868, 19.481], [4.656, 0.515, 23.298], [6.403, 2.914, 21.284], [6.403, 8.161, 21.298], [4.57, 6.931, 19.493], [8.142, 3.657, 19.625], [1.156, 0.514, 23.3], [1.158, 2.952, 23.239], [10.399, 9.104, 17.225], [2.906, 6.905, 22.878], [4.634, 4.165, 19.654], [8.161, 5.758, 23.302], [9.905, 0.181, 21.491], [6.408, 0.186, 21.488], [1.083, 4.08, 19.691], [4.554, 1.674, 19.452], [10.279, 9.595, 14.43], [2.829, 0.558, 14.785], [9.907, 5.436, 21.484], [9.904, 8.158, 21.297], [4.656, 5.759, 23.298], [6.277, 2.936, 19.198], [8.154, 9.572, 21.784], [6.406, 1.662, 22.869], [9.412, 0.863, 18.369], [2.903, 2.853, 19.149], [1.14, 2.841, 14.373], [2.012, 7.2, 14.724], [2.906, 1.662, 22.868], [6.777, 6.41, 18.254], [2.904, 5.438, 21.483], [1.116, 9.391, 19.571], [5.658, 0.837, 16.252], [7.845, 0.182, 17.242], [8.156, 0.513, 23.304], [9.907, 6.904, 22.878], [1.156, 8.199, 23.254], [6.407, 6.907, 22.879], [1.364, 6.87, 19.176], [8.151, 8.198, 23.255], [6.206, 9.309, 17.681], [3.031, 1.643, 17.422], [2.808, 3.074, 15.706], [7.98, 6.06, 16.58], [4.59, 4.288, 13.217], [4.702, 2.484, 14.43], [9.93, 3.123, 15.662], [1.0, 0.76, 14.083], [6.629, 2.905, 15.566], [0.514, 1.174, 16.175], [6.552, 1.533, 11.343], [6.456, 10.303, 13.408], [3.796, 4.971, 14.993], [4.696, 8.886, 15.005], [2.956, 9.642, 17.736], [8.188, 4.311, 15.576], [8.167, 8.931, 15.944], [4.777, 5.497, 17.889], [4.903, 7.126, 13.138], [9.639, 6.455, 18.069], [6.675, 8.134, 14.283]]}, "run_times": ["melt and quench of 2 cells with the learned potential PET-MAD, 64 runs (164 atoms): 2,031 to 5,452 s each on 4 vCPUs (AMD EPYC, Intel Xeon).", "r²SCAN relaxation in VASP, 128 runs (164 atoms): 2,058 to 8,592 s each on 16 vCPUs (AMD EPYC, Intel Xeon).", "HSE06 single point in VASP, 4 runs (164 atoms): 1,301 to 2,022 s each on 16 vCPUs (AMD EPYC, Intel Xeon)."]}